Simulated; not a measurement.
{"material": "amorphous Zr₄₇Mg₃₀Ti₂₃ oxide", "family": "amorphous high-κ oxides", "design": {"base": "Zr", "second": "Mg", "second_percent": 30, "third": "Ti", "third_percent": 23, "fourth": null, "fourth_percent": 0, "nitrogen": 0}, "nominal_atomic_percent": {"Mg": 11.11, "O": 62.96, "Ti": 8.52, "Zr": 17.41}, "method": "One cell of this glass, which learned potentials quenched from the melt and DFT then relaxed. One cell's values scatter about the glass's. Springs kept the hot anions from pairing. So fast a quench leaves more disorder than a real glass has, and the composition may really crystallise or unmix. VASP then calculated the cells in r²SCAN+rVV10 at one k-point, without spin. A cell counts as relaxed if no force is over 0.15 eV/Å. A learned potential proposes how the ions follow a strain or a field, and directions in which it slides are pinned. That can leave one cell's modulus a fifth too high. The moduli are Voigt's averages, an upper bound. Neighbours are counted within 1.32 times the cation's usual distance to its three nearest anions, and their means are over the cations. The mean bond length averages each kind of bond's median. The formation energy is from the elements' crystals and molecules, whose runs had their own cutoff and k-meshes, with no correction. The electrons' responses are plain r²SCAN's. The spectrum is of independent electrons on a finer mesh, with the empty bands raised by HSE06's shift. Tauc's line is fitted where α is 30,000 to 200,000 per cm, and no gap is given where it ends well below the cells' lowest transitions. The index is at 633 nm, from ε∞ in a finite field, with that spectrum's dispersion.", "check_against_measurements": {"summary": "Against measurements on dense films and bulk glasses of oxides and oxynitrides, this method's mean error, and its root-mean-square error in a change, were: density 1% low and 5% (45 cases); Young's modulus 18% low and 21% (29 cases); index 1% high and 3% (34 cases); dielectric constant κ 3% low and 37% (76 cases); Tauc gap 13% low and 23% (31 cases, and 1 with no value). Over amorphous materials of all sorts, they were 1% high and 2% for 50 bond lengths, and 1% high and 13% for 53 coordination numbers. No formation energy or thermal conductivity was compared.", "properties": {"density": {"bar": "met", "least_change_taken_as_resolved": "12%"}, "Young's modulus": {"bar": "missed, with an error in a change of 21% (23% among films), against a bar of 11% and 64% for predicting no change", "least_change_taken_as_resolved": "26%"}, "refractive index": {"bar": "missed, with an error in a change of 4.1% among films, against a bar of 3.5% and 19% for predicting no change", "least_change_taken_as_resolved": "7%"}, "dielectric constant κ": {"bar": "missed, with an error in a change of 37% (45% among films), against a bar of 15% and 90% for predicting no change", "least_change_taken_as_resolved": "57%"}, "Tauc gap": {"bar": "missed, with an error in a change of 23%, against a bar of 9% and 39% for predicting no change", "least_change_taken_as_resolved": "26%"}, "mean bond length": {"bar": "missed, with an error in a change of 2.7% among films, against a bar of 2% and 22% for predicting no change", "least_change_taken_as_resolved": "4%"}, "mean coordination number": {"bar": "missed, with an error in a change of 13% (15% among films), against a bar of 10% and 69% for predicting no change", "least_change_taken_as_resolved": "17%"}}}, "known_limit": "In the comparison with measurements, five of nine films with much La or Zr had a calculated κ of 1.6 to 1.8 times the measured one, though two of LaLuO₃ had a third too little. So a rise in κ that comes from adding either may not be real.", "atoms_in_the_cell": {"Mg": 11, "O": 63, "Ti": 9, "Zr": 17}, "density_g_per_cm3": 4.394, "youngs_modulus_gpa": 115.522, "mean_coordination": 5.568, "mean_bond_length_angstrom": 2.041, "formation_energy_ev_per_atom": -3.408, "static_dielectric_constant": 18.956, "refractive_index": 2.07, "tauc_gap_ev": 4.733, "bulk_modulus_gpa": 92.711, "shear_modulus_gpa": 44.695, "electronic_dielectric_constant": 4.128, "hse06_gap_between_levels_at_gamma_ev": 4.675, "failures": [], "structure_from_the_learned_potential": {"cubic_cell_side_angstrom": 10.723, "positions_angstrom": {"Mg": [[0.74, 4.821, 9.766], [1.768, 10.174, 0.712], [4.423, 8.02, 3.759], [8.256, 4.06, 4.62], [3.339, 3.662, 2.898], [0.005, 1.798, 5.471], [7.285, 8.439, 4.466], [8.394, 7.421, 10.026], [5.805, 3.017, 8.545], [3.927, 9.076, 9.589], [9.344, 6.512, 2.319]], "O": [[0.694, 1.226, 8.776], [6.558, 1.504, 10.707], [9.815, 7.991, 8.856], [10.64, 7.265, 3.494], [5.146, 1.351, 5.352], [0.475, 9.569, 7.486], [1.178, 8.161, 5.488], [7.64, 7.356, 2.749], [9.521, 1.074, 6.789], [3.052, 10.637, 2.247], [4.274, 2.247, 9.595], [10.006, 6.907, 0.529], [7.174, 3.697, 1.329], [0.828, 1.232, 1.311], [10.125, 3.893, 0.205], [7.319, 4.621, 6.303], [5.348, 9.896, 0.29], [0.227, 2.118, 3.604], [2.982, 0.141, 10.053], [1.013, 10.705, 4.834], [3.825, 4.379, 4.712], [2.244, 5.244, 0.304], [5.735, 9.152, 8.569], [2.145, 3.448, 9.253], [5.147, 6.495, 7.478], [7.514, 6.416, 8.584], [7.666, 3.746, 8.857], [3.257, 8.764, 7.688], [3.249, 2.664, 1.147], [5.353, 1.499, 2.452], [3.782, 9.397, 5.149], [1.491, 4.578, 2.983], [5.081, 7.339, 2.028], [9.914, 3.701, 5.619], [5.75, 9.478, 3.284], [5.113, 4.642, 9.721], [3.025, 0.93, 7.218], [6.569, 9.632, 5.906], [6.548, 1.271, 7.897], [9.418, 6.365, 6.573], [0.191, 9.924, 2.535], [1.196, 6.701, 8.945], [9.08, 9.281, 4.796], [9.305, 4.642, 2.962], [9.103, 1.967, 1.62], [0.08, 9.75, 10.434], [7.805, 1.961, 4.52], [1.356, 5.711, 6.198], [8.277, 10.062, 7.951], [6.835, 6.705, 0.285], [2.801, 7.134, 3.193], [10.194, 4.518, 8.27], [7.853, 10.549, 2.217], [2.118, 8.261, 0.397], [4.339, 7.217, 10.13], [4.403, 4.9, 1.626], [8.035, 9.263, 0.056], [2.918, 1.825, 3.951], [1.559, 2.827, 6.381], [8.965, 0.96, 9.878], [5.614, 7.232, 5.088], [6.481, 4.795, 3.872], [4.81, 3.696, 6.989]], "Ti": [[2.412, 1.576, 8.878], [8.416, 5.172, 7.654], [3.492, 3.899, 10.532], [0.401, 7.854, 10.213], [0.426, 4.214, 6.73], [10.683, 9.067, 4.216], [5.674, 6.29, 9.325], [1.413, 0.823, 3.022], [9.985, 0.064, 8.277]], "Zr": [[1.422, 6.197, 4.2], [3.282, 6.772, 1.143], [4.46, 0.261, 3.844], [3.584, 2.618, 5.866], [10.653, 3.483, 2.14], [4.524, 1.09, 0.554], [9.578, 0.009, 1.015], [0.216, 7.388, 7.285], [6.307, 5.474, 1.99], [2.195, 9.897, 6.431], [7.336, 1.775, 2.603], [7.48, 0.633, 6.309], [6.603, 8.738, 1.529], [6.976, 10.564, 9.442], [5.458, 5.221, 5.696], [5.099, 8.466, 6.789], [8.366, 2.931, 10.488]]}}, "structure_relaxed_by_dft": {"cubic_cell_side_angstrom": 10.717, "positions_angstrom": {"Mg": [[0.749, 4.844, 9.767], [1.766, 10.178, 0.702], [4.411, 8.01, 3.761], [8.271, 4.065, 4.623], [3.327, 3.661, 2.893], [10.701, 1.792, 5.451], [7.279, 8.425, 4.477], [8.388, 7.405, 10.025], [5.819, 3.016, 8.531], [3.935, 9.067, 9.598], [9.329, 6.515, 2.326]], "O": [[0.706, 1.218, 8.76], [6.56, 1.506, 10.694], [9.802, 7.975, 8.862], [10.619, 7.278, 3.492], [5.164, 1.34, 5.343], [0.459, 9.546, 7.475], [1.168, 8.146, 5.492], [7.625, 7.354, 2.754], [9.515, 1.08, 6.791], [3.048, 10.628, 2.242], [4.276, 2.258, 9.587], [9.997, 6.887, 0.532], [7.18, 3.712, 1.315], [0.829, 1.22, 1.309], [10.129, 3.875, 0.178], [7.309, 4.616, 6.286], [5.347, 9.893, 0.277], [0.236, 2.128, 3.593], [2.991, 0.143, 10.046], [1.005, 10.7, 4.837], [3.817, 4.364, 4.708], [2.231, 5.218, 0.311], [5.769, 9.07, 8.592], [2.149, 3.467, 9.2], [5.131, 6.479, 7.476], [7.504, 6.395, 8.586], [7.698, 3.727, 8.815], [3.266, 8.781, 7.703], [3.246, 2.666, 1.137], [5.357, 1.493, 2.45], [3.766, 9.392, 5.147], [1.489, 4.581, 2.976], [5.06, 7.341, 2.023], [9.922, 3.729, 5.663], [5.742, 9.463, 3.289], [5.128, 4.645, 9.715], [3.062, 0.912, 7.222], [6.559, 9.615, 5.912], [6.537, 1.249, 7.898], [9.326, 6.463, 6.524], [0.163, 9.922, 2.536], [1.222, 6.729, 8.961], [9.06, 9.319, 4.797], [9.317, 4.638, 2.964], [9.104, 1.97, 1.61], [0.084, 9.754, 10.414], [7.835, 1.964, 4.522], [1.33, 5.683, 6.209], [8.281, 10.042, 7.938], [6.822, 6.72, 0.286], [2.786, 7.121, 3.209], [10.216, 4.657, 8.251], [7.833, 10.558, 2.212], [2.099, 8.258, 0.433], [4.312, 7.206, 10.139], [4.39, 4.894, 1.63], [8.042, 9.253, 0.063], [2.921, 1.819, 3.951], [1.566, 2.757, 6.37], [8.956, 0.952, 9.864], [5.6, 7.223, 5.089], [6.479, 4.777, 3.856], [4.809, 3.688, 6.989]], "Ti": [[2.425, 1.583, 8.862], [8.42, 5.2, 7.609], [3.498, 3.9, 10.511], [0.401, 7.851, 10.217], [0.481, 4.161, 6.768], [10.661, 9.07, 4.221], [5.659, 6.31, 9.317], [1.409, 0.816, 3.026], [9.98, 0.057, 8.277]], "Zr": [[1.392, 6.192, 4.209], [3.261, 6.757, 1.163], [4.452, 0.25, 3.836], [3.603, 2.594, 5.863], [10.661, 3.483, 2.115], [4.531, 1.093, 0.551], [9.561, 0.009, 1.01], [0.189, 7.365, 7.29], [6.295, 5.472, 1.979], [2.188, 9.886, 6.437], [7.337, 1.801, 2.603], [7.483, 0.622, 6.298], [6.6, 8.737, 1.533], [6.975, 10.543, 9.434], [5.45, 5.208, 5.681], [5.098, 8.45, 6.795], [8.356, 2.926, 10.466]]}}, "run_times": ["melt and quench on the learned potential PET-MAD-S 1.6 (with VASP's single points, to correct its pressure), 6 runs (97 to 100 atoms): 5,232 to 6,647 s each on 4 vCPUs (AMD EPYC).", "r²SCAN+rVV10 relaxation in VASP, 6 runs (97 to 100 atoms): 286 to 2,197 s each on 16 vCPUs (AMD EPYC, Intel Xeon).", "r²SCAN response to a field in VASP, 4 runs (97 to 100 atoms): 1,408 to 1,925 s each on 16 vCPUs (AMD EPYC).", "r²SCAN+rVV10 force constants in VASP, 4 runs (97 to 100 atoms): 672 to 943 s each on 16 vCPUs (AMD EPYC).", "r²SCAN+rVV10 elastic constants in VASP, 6 runs (97 to 100 atoms): 944 to 1,512 s each on 16 vCPUs (AMD EPYC, Intel Xeon).", "HSE06 levels in VASP, 4 runs (97 to 100 atoms): 258 to 311 s each on 16 vCPUs (AMD EPYC).", "r²SCAN optical spectrum in VASP, 4 runs (97 to 100 atoms): 739 to 1,070 s each on 16 vCPUs (AMD EPYC, Intel Xeon)."]}